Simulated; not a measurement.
{"formula": "MgHg2Te3", "space_group": "Cmc2_1", "property": "piezoelectric response", "method": {"name": "r²SCAN+rVV10, from the Berry phases and stresses of strained cells, the Born charges and the vibrations at Γ, at 0 K, with the response to a field in r²SCAN", "program": "dft", "known_error": "In our tests of r²SCAN on three crystals like wurtzite, d₃₃ was 2 to 20% from the measured one, and a soft crystal's coefficients, or those whose electrons' and atoms' parts largely cancel, can be much further off."}, "notes": ["The coefficients are the independent ones of one domain, in Voigt's notation, with x along a and y in the plane of a and b. e is for a held strain, and d for a free crystal. Both change sign in the inverted crystal.", "The values leave out spin–orbit coupling.", "The remaining notes are on the crystal's structure and ground state.", "Without spin–orbit coupling, a narrow gap in r²SCAN+rVV10 of a compound of Sb, Te, Hg or Tl can be too wide as well as too narrow.", "With spin–orbit coupling a gap in r²SCAN+rVV10 is usually too narrow, so it needn't be nearer the real one than the gap without."], "caution": "Some of these results are doubtful; see the notes after them.", "values": {"largest_longitudinal_e_C_per_m2": 0.12, "largest_longitudinal_d_pC_per_N": 4.4, "largest_shear_d_pC_per_N": 10.5, "size_of_hydrostatic_d_pC_per_N": 1.4, "largest_longitudinal_g_mV_m_per_N": 35.1, "largest_thickness_coupling_k2_percent": 0.2, "largest_shear_thickness_coupling_k2_percent": 1.0, "largest_clamped_film_e31f_C_per_m2": 0.18, "largest_harvesting_figure_GPa": 0.26, "e_C_per_m2": {"e15": -0.1, "e24": -0.11, "e31": -0.11, "e32": -0.11, "e33": 0.08}, "d_pC_per_N": {"d15": -9.6, "d24": -10.5, "d31": -2.0, "d32": -2.0, "d33": 2.7}, "elastic_constants_GPa": {"C11": 57.5, "C12": 35.3, "C13": 28.0, "C22": 58.0, "C23": 28.6, "C33": 71.6, "C44": 10.7, "C55": 10.3, "C66": 11.4}}, "structure": {"cell": {"a": 13.738, "b": 7.936, "c": 7.547}, "sites": [["Mg", "4a", 0, 0.1654, 0], ["Hg", "8b", 0.167, 0.3314, 0.4991], ["Te", "4a", 0, 0.1616, 0.3684], ["Te", "8b", 0.1642, 0.3326, 0.8743]], "relaxed_in": "r²SCAN+rVV10", "starting_structure": "a calculated one from the Open Quantum Materials Database"}, "ground_state": {"method": "r²SCAN+rVV10", "program": "dft", "energy_above_hull_meV_per_atom": 18, "magnetic_order": "none"}, "notes_on_the_results": {"notes": ["The longitudinal e is largest in size along (x, y, z) = (0.00, 0.85, 0.52), at −0.12 C/m². Of that, +0.33 comes from the electrons with the atoms held, and −0.45 from the atoms' shifts.", "A plate's most nearly longitudinal thickness vibration has a coupling k² of up to 0.2%, with the plate's normal along (x, y, z) = (0.00, 0.85, 0.52). Along it, the static permittivity with the cell held is 13.9, and the stiffness against stretching is 56 GPa. A shear thickness vibration's k² is up to 1.0%, with the normal along b. Its motion is along (x, y, z) = (0.00, 0.00, 1.00), with an e of 0.11 C/m² in size and a stiffness at zero field of 10.7 GPa. The static permittivity along that normal is 13.5.", "In a film that its substrate holds in the plane, the transverse coefficient e₃₁,f, which is the charge on its faces for a stretch in the plane, is up to 0.18 C/m² in size, with the film's normal along (x, y, z) = (0.00, 0.91, 0.42). With that normal, e₃₁,f is +0.18 C/m² for a stretch along (x, y, z) = (0.00, −0.42, 0.91), against +0.01 for one across that. Of the +0.18, −0.74 comes from the electrons with the atoms held, and +0.92 from the atoms' shifts. The harvesting figure e₃₁,f²/ε is up to 0.26 GPa, with the normal along (x, y, z) = (0.00, 0.91, 0.42), where the film's relative permittivity is 13.8.", "In size, the largest longitudinal d is 4.4 pC/N, along (x, y, z) = (0.00, 0.85, 0.52). The largest voltage coefficient g of a plate with electrodes on its faces, which is d over the free crystal's permittivity, both along its normal, is 35.1 mV m/N, along (x, y, z) = (0.00, 0.86, 0.52). The largest shear coefficient of any cut is 10.5 pC/N in size, with the field along b, and the shear in a plane that contains the field. The hydrostatic coefficient, which is the polarisation that an equal pressure on all sides gives, is 1.4 pC/N in size. For a field along the polar axis, in whichever sense gives the larger result, the least of the three principal strain coefficients is −2.0 pC/N.", "The electrons' and the atoms' parts largely cancel, so e and the figures that follow from it are rough.", "The lowest vibration at Γ, at 17 cm⁻¹, is too near zero to tell whether the crystal would distort."]}, "run_times": {"this_property": ["r²SCAN+rVV10 finite-difference Γ-point phonons with their ground state (12 atoms, 90 k-points): 7.8 min on 16 vCPUs (Intel Xeon).", "r²SCAN DFPT permittivity and Born charges with their ground state (12 atoms, 90 k-points, further k-points of its own for the field's response): 1.9 min on 16 vCPUs (AMD EPYC).", "r²SCAN+rVV10 single point with Berry-phase polarisation, 7 runs (12 atoms, 6×6×6 k-mesh): 34 to 58 s each on 16 vCPUs (Intel Xeon), summing to 5.7 min.", "Together these used 4.1 vCPU-hours."]}}